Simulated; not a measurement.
{"formula": "WH", "space_group": "P6_3/mmc", "property": "electric field gradients and quadrupole couplings", "method": {"name": "r²SCAN", "program": "dft", "known_error": "In our tests on 74 crystals, 83 quadrupole couplings of various elements lay typically 10% from the measured ones, and within 25% four times in five, though small ones can be far off."}, "notes": ["The gradients are for atoms at rest. Vzz is the tensor's principal value of largest size. A coupling is the size of eQVzz/h, for the isotope's tabulated quadrupole moment Q (Stone, IAEA, INDC(NDS)-0833, 2021).", "Spin–orbit coupling is left out, which can move the gradients at and beside W. In our tests it moved some heavy elements' by next to nothing, and Bi's in Bi₂Se₃ by over half.", "We haven't compared a gradient at W with measurement, so the known error doesn't cover it.", "Our tests had no ²H."], "caution": "Some of these results are doubtful; see the notes after them.", "values": {"sites": {"W": {"Vzz_1e21_V_per_m2": -6.0, "asymmetry": 0.0}, "H": {"Vzz_1e21_V_per_m2": -0.02}}}, "structure": {"cell": {"a": 2.927, "c": 4.734}, "sites": [["W", "2c", "1/3", "2/3", 0.25], ["H", "2a", 0, 0, 0]], "relaxed_in": "r²SCAN", "starting_structure": "a calculated one from the Open Quantum Materials Database"}, "ground_state": {"method": "r²SCAN", "program": "dft", "energy_above_hull_meV_per_atom": 191, "magnetic_order": "none"}, "notes_on_the_results": {"notes": ["At W, a coarser mesh of k-points may change the gradient by up to a quarter, or by 0.04 × 10²¹ V/m² where it is small.", "At H the asymmetry comes out as 0.00, with Vzz along c, and 2H's coupling and highest NQR line as 0.0015 and 0.0011 MHz. Only Vzz is given as a value, and it shows only that the gradient is near zero, since in a metal so small a one may be mostly the k-mesh's noise."]}, "run_times": {"this_property": ["r²SCAN single point with electric field gradients (4 atoms, 34,656 k-points): 8 s on 16 vCPUs (AMD EPYC).", "r²SCAN single point with electric field gradients (4 atoms, 13,328 k-points): 9 s on 4 vCPUs (AMD EPYC).", "Together these used 2.7 vCPU-minutes."]}}